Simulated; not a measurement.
{"property": "adsorption energy", "adsorbate": "CF2", "adsorbate_name": "difluorocarbene", "adsorbate_formula": "CF2", "surface": "α-quartz SiO₂(10-10) with 7.6 vicinal silanols per nm²", "series": ["Adsorption of CF2 on hydroxylated SiO₂, changing its form and face"], "definition": "The energy of the slab with one adsorbate, less those of the relaxed clean slab and the free adsorbate, so that a negative one means binding. It has no zero-point, thermal or spin–orbit term.", "method": "Plane-wave PAW DFT, with a dipole correction and Gaussian smearing of 0.01 eV, extrapolated to none. r²SCAN+rVV10 relaxed the slabs at a cutoff of 570 eV with the Γ point. rev-vdW-DF2, RPBE-D3, HSE06-D3 and ωB97M-V are self-consistent single points on those structures, at 510 eV (570 for ωB97M-V). D3 is the dftd3 library's, with zero damping for RPBE and Becke–Johnson damping for HSE06. The free adsorbate is in a box, at Γ. The DFT code's cutoffs are the middle of a smooth edge, and its single points have its search for lower electronic states. The slab's runs have no spin, and that with the adsorbate was tested for a magnetic state.", "slab": "The slab was cut from the bulk crystal, with six planes of Si. Its lowest layers are held at the bulk's places, and their cut bonds are capped with OH. Its top was annealed with the learned potential PET-MAD-S 1.6, and r²SCAN+rVV10 then chose among several forms. Its cell has 30 Si, 70 O and 20 H, and one adsorbate on one side, which is 0.76 per nm².", "search": "The learned potential PET-MAD with D3 proposed poses from 80 starts and 24 further moves, and a second search proposed other sites for a product. DFT took a few steps in 11 trials, and went on to relax 5. The search was for the whole molecule, and didn't look for its reactions, whose products may lie much lower. Starts were put in contact, so a barrier may lie between the gas and a structure here.", "known_errors": "Against 14 measured energies of small molecules on hydroxylated silica, r²SCAN+rVV10 failed our check. It missed them by 0.51 eV on average (95% of their mean), mostly binding too strongly, and changes between like cases by 0.30 eV (326%). The other methods' errors in the energies were 83% in rev-vdW-DF2, 78% in RPBE-D3, 101% in HSE06-D3 and 93% in ωB97M-V. All but one of those cases set a powder against the best site of a small patch of glass, which has deep hollows and strained Si. They leave out additions across a Si–O bond, by a rule made after the first results. On quartz, the one crystal, r²SCAN+rVV10's error was 5%. None of those adsorbates had F. In 76 adsorptions of molecules on silicon and, less often, its oxide and nitride, mostly weak ones, the mean differences from our values corrected to CCSD(T) were 8% (0.05 eV) for r²SCAN+rVV10, 10% for rev-vdW-DF2, 12% for ωB97M-V, 15% for RPBE-D3 and 17% for HSE06-D3. In 70 random cases, two searches that were at least as thorough as this one differed by over 0.05 eV in five (by up to 1.2 eV, or about 50%), and in a sixth only one of them found a minimum with the molecule whole. So a lower structure is missed in a few per cent or more. In 25 cases, 1.3 to 2 times the area moved the energy by 0.02 eV on average (1%), and 0.19 at most. In 27 cases on nine crystalline faces, a slab half as thick again moved it by 0.01 eV on average (1%) and 0.08 at most, but on rutile TiO₂(110) the thickness moved it by up to 0.3 eV (12%).", "adsorption_energy_eV": {"r²SCAN+rVV10": -0.48, "rev-vdW-DF2": -0.41, "RPBE-D3": -0.3, "HSE06-D3": -0.41, "ωB97M-V": -0.33}, "agreement": "The 5 functionals agree on the sign. They span 0.18 eV, or 38% of r²SCAN+rVV10's value.", "lower_product_from_another_start": {"about": "So in r²SCAN+rVV10 the whole adsorbate is at best metastable. The barrier to this wasn't calculated and may be high, and other products may lie lower.", "binding": "It has become CHF2O (with OH from the slab, bonded to the surface's Si). Within the slab 1 Si–O bond opened.", "energy_from_the_same_zero_eV": {"r²SCAN+rVV10": -1.23, "rev-vdW-DF2": -1.1, "RPBE-D3": -0.9, "HSE06-D3": -1.18, "ωB97M-V": -1.0}}, "in_r²SCAN+rVV10": {"geometry": {"about": "A bond here is a distance within 0.4 Å of the sum of two covalent radii, or 0.3 Å with H, and a partial one within about 0.7 Å.", "binding": "Its C is near enough to the surface's H for a long or partial bond.", "bonds_to_the_surface": {"adsorbate C (which had bonds to 2 F) to surface H (which had bonds to 1 O)": {"ang": [1.77], "bond_index_ICOBI": [0.21]}}, "height_of_its_lowest_C_over_the_outermost_O_ang": 1.75, "its_most_changed_bonds_free_and_adsorbed_ang": {"C–F": [[1.305, 1.294], [1.305, 1.297]]}, "angles_free_and_adsorbed_deg": {"at its bonded C": [[104.5], [106.6]]}, "largest_move_in_the_slab_but_for_H_ang": {"O": 0.34}, "shortest_distance_to_its_periodic_images_ang": 9.83}, "parts_of_the_energy_eV": {"straining_the_slab": 0.18, "straining_the_adsorbate": 0.01, "joining_the_two_in_those_shapes": -0.67}, "rVV10's_term_within_the_whole_eV": -0.13, "bader_charges_e": {"net_on_the_adsorbate's_atoms": 0.03, "at_its_closest_bonds_before_and_after": {"adsorbate C (which had bonds to 2 F)": [1.37, 1.39], "surface H (which had bonds to 1 O)": [0.64, 0.63]}}, "dipole_of_the_free_adsorbate_debye": 0.68, "shift_of_the_vacuum_level_on_adsorption_eV": -0.26, "vibrations": {"about": "Harmonic and unscaled. The slab is fixed. Modes against the surface are rough, and those under 100 cm⁻¹ aren't listed.", "free_per_cm": [1214, 1086, 669], "adsorbed_per_cm": [1269, 1162, 674, 362, 154, 116, 102], "change_of_zero_point_energy_on_adsorption_eV": 0.06}, "other_relaxed_structures": [{"binding": "No atom of it is within bonding distance of the surface, and it has no ordinary hydrogen bond.", "energy_from_the_same_zero_eV": -0.48}], "structure": {"about": "In Å, from the slab's nearest atom, with z along the outward normal.", "cell_ang": [[11.121, 0.0, 0.0], [0.937, 11.766, 0.0], [0.0, 0.0, 26.0]], "adsorbate": ["C -1.22 0.19 1.26", "F -1.86 1.26 1.65", "F -1.59 -0.76 2.05"], "nearest_atoms_of_the_slab": ["H 0.00 0.00 0.00", "O -2.93 -0.32 -0.34", "H -3.30 0.59 -0.44", "O 0.70 -0.25 -0.68", "O -3.78 2.18 -0.68", "H 1.35 -1.73 -0.37", "Si -2.78 -1.20 -1.69", "H -4.70 2.31 -0.42", "O -1.76 -2.40 -1.37", "O -1.55 2.85 -1.92"]}}, "orbital_levels_from_the_vacuum_eV": {"about": "A thin slab's edges differ from a thick crystal's, and may be those of either face. An empty level within 1.2 eV of the vacuum is left out.", "r²SCAN+rVV10": {"clean_slab_over_the_whole_zone": {"highest_filled": -8.49, "lowest_empty": -2.05}, "free_adsorbate": {"highest_filled": -7.59, "lowest_empty": -3.33}, "with_the_adsorbate_on_the_mesh": {"highest_filled": -7.81, "lowest_empty": -3.31, "shares_of_those_on_the_adsorbate": [0.59, 0.89]}}, "HSE06": {"clean_slab_over_the_whole_zone": {"highest_filled": -9.4, "lowest_empty": -1.85}, "free_adsorbate": {"highest_filled": -8.5, "lowest_empty": -2.8}, "with_the_adsorbate_on_the_mesh": {"highest_filled": -8.66, "lowest_empty": -2.79, "shares_of_those_on_the_adsorbate": [0.58, 0.89]}}}, "runs_below": "They are those on the slab with its adsorbate, and any that ran out of memory. The references' had like inputs, and are left out with their warnings. The first steps were stopped after six on purpose, which the DFT code can call a failure.", "run_times": ["search for poses with the learned potential PET-MAD-S 1.6.0 and D3 (123 atoms): 1,060 s on 16 vCPUs (AMD EPYC).", "r²SCAN+rVV10 first steps from several poses in the DFT code, 4 runs (123 atoms): 107 to 487 s each on 8 vCPUs (Intel Xeon).", "r²SCAN+rVV10 relaxation, 3 runs (123 atoms): 18 to 125 s each on 8 vCPUs (AMD EPYC, Intel Xeon).", "relaxations with a learned potential, and not DFT (123 atoms): 17 s on one shared H100.", "r²SCAN+rVV10 forces at displaced structures, for vibrations, in the DFT code (123 atoms): 567 s on 8 vCPUs (Intel Xeon).", "r²SCAN+rVV10 single point, 3 runs (123 atoms): 175 to 375 s each on 8 vCPUs (Intel Xeon).", "rev-vdW-DF2 and RPBE single points, 2 runs (123 atoms): 32 to 39 s each on 8 vCPUs (AMD EPYC, Intel Xeon).", "HSE06 single point, 2 runs (123 atoms): 200 to 237 s each on 8 vCPUs (AMD EPYC, Intel Xeon).", "ωB97M-V single point, 2 runs (123 atoms): 403 to 565 s each on 8 vCPUs (AMD EPYC)."]}